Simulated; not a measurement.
{"film": "amorphous In–Ga oxide (In:Ga = 1:5)", "defect": "one H in an oxygen vacancy", "series": "Single H atoms in oxygen vacancies in amorphous In–Ga oxide (In:Ga = 1:5), from site to site", "method": "Plane-wave PAW DFT in our DFT code, at the one k-point (¼, ¼, ¼) and at the film's own fixed lattice. r²SCAN found the structures, with the middle of a smooth cutoff at 330 eV in the searches and then at 540 eV. HSE06, DD-PBE0 and HISS are single points at those structures, at 510 eV. DD-PBE0 has 1/ε∞ = 0.298 of exact exchange, by the film's calculated ε∞, and HISS is a double range-separated hybrid. An even number of electrons was relaxed without spin, and then tested for a lower magnetic state in r²SCAN, but in the hybrids only at saddles with a narrow gap. \"HSE06, relaxed\" is no single point, but has each structure converged again in HSE06. At each charge DFT relaxed starting structures about the site, and for a full shell that stayed there a learned potential proposed more. The lowest form at the site was taken, which needn't be the lowest in the cell. Where hops were searched, it then settled, step by step, into any lower minimum that it reaches with its electrons kept, either over less than 0.2 eV or, if that minimum is no hop away, by a way no higher than its lowest hop. Values are for the settled form unless they say otherwise. Only forms with the H on metal were searched, and a hydroxyl beside trapped electrons may lie lower. Further electrons count as the defect's if a metal within 4.2 Å of the H has a good share of them, so their trap may be a new bond beside it. Some starts at −1 moved metals or an O by 1 to 3 Å to make room for one, and how fast such a form arises is unknown. The learned potential followed up only the first round of those starts, and only where that gave a new or lower form. A formation energy has the Fermi level at the conduction edge, counts O from ½O₂ and H from ½H₂ at rest, and has Kumagai and Oba's correction for a charge's images. A level (q/q′) is the Fermi level at which those charges tie. Levels are counted from the same method's conduction edge in the perfect cell, with its atoms at rest, so a negative one is in the gap and a positive one in the band. That edge is at Γ, from a 2×2×2 mesh. Electrons that spread over more than a quarter of the atoms are the band's, and give no value. Atoms' shares and charges, lengths and harmonic wavenumbers are r²SCAN's. A free energy adds the ideal gas and three modes for each atom that comes or goes, and no other change in the film's vibrations or edges. To see whether the glass itself had relaxed, each full shell's form was undone, with any missing O put back in the best of up to 25 holes. A form one hop away wasn't, and may include such a gain. It's the end of one of the lowest few hops, and others may end lower. In, Ga and Zn count as bonded to O within 2.65, 2.35 and 2.5 Å, and to H within 2.45, 2.2 and 2.25. A bond to O is broken or made if it passes that by 0.15 Å on both sides. Coordinates are in Å from the O, the vacant site, the H or the middle of two H.", "film's_making": "The film is modelled by 8 cubic, periodic and stoichiometric cells of 180 atoms, with no surface and no hydrogen of their own. A learned potential cooled each from a melt, at 10 K/ps from 1,900 to 700 K, at no pressure. r²SCAN relaxed the cells to zero pressure, though a cube keeps a shear stress of about 1 GPa, and aged them: it put a vacancy (neutral, and +2) or a proton at each O, or a hydride beside each metal atom, relaxed, undid that and relaxed again, and kept any form that was over 0.04 eV lower with no O–O or metal–metal bond. A wider search can still find lower ones. A sputtered or ALD film isn't made so, and its structure may differ.", "known_errors": "At 34 sites r²SCAN's search was repeated with twice the effort and another seed. Of their 60 forms, 49 kept their energy within 0.05 eV. Seven came out lower, by up to 0.4 eV (about 30% of r²SCAN's gap), and four higher, by up to 0.75. Forms in five compositions were relaxed again in cells eight times as large, in r²SCAN at the lower cutoff and with no new search. Some bare vacancies then gave their electrons to the band, and fell by 0.4 to 1.5 eV (30% of r²SCAN's gap or more), so the small cell can hold forms that a film wouldn't. They were all three neutral ones whose filled level lay within 0.3 eV of the conduction edge, three of 13 from there to 0.7, and seven of nine at +1 within 0.6, but none of 13 deeper forms. With electrons kept at the defect, 39 levels moved by 0.05 eV (root mean square; 4% of that gap), and 81 formation energies by 0.06, but 20 others, in which more than five atoms move over 0.5 Å, by 0.18 (15%). At the same structures, 16 r²SCAN levels differed in VASP by 0.04 eV, and 40 formation energies by 0.07 (root mean squares; 3 and 5% of the gap). From each method's conduction edge, 29 levels lay on average 0.57 eV higher in r²SCAN than in the RPA with G₀W₀'s edge, and 0.40 higher in HSE06 (19 and 14% of G₀W₀'s gap). DD-PBE0's and HISS's differed from the RPA's by 2 and 5% of it (root mean squares), though their gaps are 17% wider. Those tests were made before starts that rearrange the film were added at −1. With about twice the starts, that form's energy then stayed within 0.05 eV at 11 of 16 sites, fell at two, by up to 0.7 eV (about half of r²SCAN's gap), and rose at three, by up to 0.5. In cells eight times as large, 20 forms with two electrons trapped beside one H were relaxed again too. Five of the nine whose filled level lay over r²SCAN's conduction edge or within 0.3 eV of it gave them to the band, but none of 11 deeper ones. With their electrons kept, their levels moved by 0.05 eV (root mean square; 3% of r²SCAN's gap). ", "lab_check": "We found no measured thermodynamic level or formation energy of this defect in an amorphous film, so those and their trends with composition are unchecked. In crystalline ZnO, r²SCAN makes H on an O site a shallow donor, as is observed. Five of hydrogen's harmonic wavenumbers in crystalline ZnO and In₂O₃ were 5.3% from measured ones in r²SCAN (root mean square, with the stretches' anharmonicity taken out), which just misses our bar of 5%. This defect's two were 8% low and 5% high. HSE06's gap of amorphous InGaZnO₄ is 21% under measured ones, and DD-PBE0's and HISS's are 8 to 9% over.", "cell": {"atoms": "In12 Ga60 O108", "side_Å": 12.94, "film's_density_g/cm³": 5.5}, "site": "cell 7, site 94 (Ga3), an O that was chosen at random, apart from its cell's others", "that_O_in_the_perfect_film": {"its_metals_(and_how_many_O_each_has)": "Ga at 1.83 Å (5 O), Ga at 1.95 Å (6 O), Ga at 1.95 Å (5 O)", "Bader_charge_e": -1.33, "electron's_potential_energy_over_the_mean_at_O_eV": 0.34, "atoms_within_3.5_Å_xyz": "O 0.00 0.00 0.00; Ga -1.00 -1.25 -0.90; Ga -0.69 1.71 0.65; Ga 1.80 0.36 0.67; O 0.95 1.68 1.73; O 0.21 2.72 -0.74; O 2.54 0.62 -1.09; O 0.08 -2.72 -0.84; O -1.87 0.76 2.01; O -2.35 1.59 -0.41; O -0.23 -0.92 -2.87; O 2.27 -1.00 1.91; O -2.04 -2.27 0.83; O -2.84 -1.21 -1.37"}, "cell's_gap_eV": {"r²SCAN": 2.04, "HSE06": 3.14, "DD-PBE0": 4.32, "HISS": 4.13, "HSE06, relaxed": 3.17}, "calculated_static_permittivity_in_the_correction": 11.8, "charges": [{"charge": "+1", "starting_structures": "28", "hydrogen_is": "H on metal", "hydrogen": [{"nearest_O_Å": 2.549, "its_metals": "Ga at 1.58 Å (4 O), Ga at 2.15 Å (5 O)", "Bader_charge_e": -0.44}], "from_the_chosen_site_Å": 0.55, "film's_change": {"furthest_move": "O by 0.47 Å", "bonds_broken": "2 Ga–O"}, "atoms_within_3.5_Å_xyz": "H 0.00 0.00 0.00; Ga -0.63 -1.26 -0.73; Ga -0.30 1.87 1.01; O -1.91 1.69 -0.10; O -1.17 0.74 2.31; O 2.57 0.58 -0.78; O 0.59 -2.62 -0.64; Ga 2.52 0.54 1.05; O 0.17 -0.91 -2.66; O 0.60 2.72 -0.42; O -1.56 -2.24 1.04; O 1.43 1.71 1.96; O -2.49 -1.18 -1.13; Ga -0.02 0.78 -3.40", "H's_wavenumbers_cm⁻¹": [1783, 779, 643], "formation_energy_eV": {"r²SCAN": 3.59, "HSE06": 3.64, "DD-PBE0": 4.15, "HISS": 4.12, "HSE06, relaxed": 3.68}, "of_which_the_images'_correction_in_r²SCAN_eV": 0.11, "to_add_for_a_free_energy_eV": {"for its O, against 0.2 bar of O₂": {"100 °C": -0.39}, "for its H, against 0.05 bar of H₂": {"100 °C": 0.31}, "note": "Those two gases can't be in equilibrium together. In H₂, water sets a far lower potential for O, which wasn't calculated."}}, {"charge": "0", "starting_structures": "12, of which 9 gave electrons to the conduction band", "hydrogen_is": "H on metal", "hydrogen": [{"nearest_O_Å": 2.614, "its_metals": "Ga at 1.61 Å (5 O)", "Bader_charge_e": -0.45}], "trapped_electrons": {"of_the_highest_filled_level": "Ga with 3 O has 32% (and gains 0.51 e), Ga with 4 O has 9% (and gains 0.13 e)", "closest_of_those_metals": "Ga–Ga at 2.99 Å, against 4.93 in the perfect film"}, "from_the_chosen_site_Å": 0.96, "film's_change": {"furthest_move": "Ga by 1.86 Å", "move_over_0.5_Å": "7 Ga, 10 O and 2 In", "bonds_broken": "2 In–O and 7 Ga–O", "bonds_made": "3 In–O and 9 Ga–O"}, "trapped_electrons'_Kohn–Sham_level_eV": {"r²SCAN": -0.63, "HSE06": -1.23, "DD-PBE0": -2.29, "HISS": -1.88, "HSE06, relaxed": -1.25}, "formation_energy_eV": {"r²SCAN": 5.7, "HSE06": 5.69, "DD-PBE0": 5.75, "HISS": 6.05, "HSE06, relaxed": 5.68}}, {"charge": "−1", "starting_structures": "105, of which 37 gave electrons to the conduction band, 1 went to another place or bonding and 7 trapped their charge elsewhere in the film", "hydrogen_is": "H on metal", "hydrogen": [{"nearest_O_Å": 2.495, "its_metals": "Ga at 1.58 Å (3 O), Ga at 2.18 Å (5 O)", "Bader_charge_e": -0.44}], "trapped_electrons": {"of_the_highest_filled_level": "In with 3 O has 21% (and gains 0.56 e), In with 4 O has 20% (and gains 0.55 e)", "closest_of_those_metals": "In–In at 2.81 Å, against 3.79 in the perfect film"}, "from_the_chosen_site_Å": 0.56, "film's_change": {"furthest_move": "O by 1.23 Å", "move_over_0.5_Å": "2 O and 1 In", "bonds_broken": "2 In–O and 2 Ga–O", "bonds_made": "1 Ga–O"}, "atoms_within_3.5_Å_xyz": "H 0.00 0.00 0.00; Ga -0.72 -1.31 -0.53; Ga -0.22 1.92 1.02; O -1.78 1.74 -0.18; O 0.70 -2.50 -0.78; O -1.16 0.89 2.31; O 2.59 0.58 -0.74; Ga 2.61 0.55 1.09; O -1.54 -2.26 0.94; O 0.25 -0.88 -2.75; O 0.69 2.78 -0.42; O -2.54 -1.18 -1.17; O 1.52 1.75 1.98; In 2.50 -0.93 -2.26; Ga 0.02 0.81 -3.40", "H's_wavenumbers_cm⁻¹": [1762, 800, 617], "trapped_electrons'_Kohn–Sham_level_eV": {"r²SCAN": -0.75, "HSE06": -1.43, "DD-PBE0": -2.47, "HISS": -2.0, "HSE06, relaxed": -1.57}, "formation_energy_eV": {"r²SCAN": 4.81, "HSE06": 4.38, "DD-PBE0": 3.93, "HISS": 4.25, "HSE06, relaxed": 4.34}, "of_which_the_images'_correction_in_r²SCAN_eV": 0.12, "to_add_for_a_free_energy_eV": {"for its O, against 0.2 bar of O₂": {"100 °C": -0.39}, "for its H, against 0.05 bar of H₂": {"100 °C": 0.31}, "note": "Those two gases can't be in equilibrium together. In H₂, water sets a far lower potential for O, which wasn't calculated."}}], "level_(+1/−1)_from_the_conduction_edge_eV": {"r²SCAN": 0.61, "HSE06": 0.37, "DD-PBE0": -0.11, "HISS": 0.07, "HSE06, relaxed": 0.33}, "stable_charge_at_the_conduction_edge,_before_any_hop": {"r²SCAN": "+1", "HSE06": "+1", "DD-PBE0": "−1", "HISS": "+1", "HSE06, relaxed": "+1"}, "those_methods_agree_on_it": false, "formation_energy_of_this_site's_vacancy_with_no_H,_before_any_settling_elsewhere,_by_charge_eV": {"+2": {"r²SCAN": 4.06, "HSE06": 4.29, "DD-PBE0": 5.29, "HISS": 5.17, "HSE06, relaxed": 4.35}, "0": {"r²SCAN": 4.5, "HSE06": 4.29, "DD-PBE0": 4.37, "HISS": 4.67, "HSE06, relaxed": 4.29}}, "energy_of_filling_it_from_H₂,_for_each_H,_with_electrons_at_the_conduction_edge_eV": {"from charge 0 to +1": {"r²SCAN": -0.91, "HSE06": -0.65, "DD-PBE0": -0.23, "HISS": -0.55, "HSE06, relaxed": -0.61}, "from charge +2 to +1": {"r²SCAN": -0.47, "HSE06": -0.64, "DD-PBE0": -1.15, "HISS": -1.05, "HSE06, relaxed": -0.67}}, "notes": ["At charge −1, a start whose charge was trapped further off, and so doesn't count as this defect's, lay 0.2 eV lower in the search.", "At charge −1, a start in which the vacancy or its H went to another place or bonding lay 0.4 eV lower in the search.", "At charge −1, the nearer of the trap's two In is 4.4 Å from the H once converged, and so just past the search's limit of 4.2 Å."], "note_on_the_runs": "A run of rough relaxations has up to four, with the time of all and the steps of the longest.", "run_times": ["rough r²SCAN relaxations of a search, in our DFT code, 58 runs (180 atoms): 98 to 2,990 s each on 4 vCPUs (AMD EPYC, AMD EPYC 9755, Intel Xeon).", "relaxations with a learned potential, and not DFT, 2 runs (180 atoms): 6 to 8 s each on one shared H100.", "r²SCAN relaxation and single point, in our DFT code, 4 runs (180 atoms): 169 to 682 s each on 8 vCPUs (AMD EPYC, AMD EPYC 9755, Intel Xeon).", "single points in HSE06, DD-PBE0, HISS, with the search for lower states, in our DFT code, 4 runs (180 atoms): 43 to 169 s each on one H100.", "HSE06 relaxation and single point, in our DFT code, 4 runs (180 atoms): 29 to 60 s each on one H100.", "r²SCAN force constants by finite differences, in our DFT code, 3 runs (180 atoms): 256 to 554 s each on 8 vCPUs (AMD EPYC 9755, Intel Xeon).", "the molecule O₂ in each method, in our DFT code (2 atoms): 52 s on one H200.", "the molecule H₂ in each method, in our DFT code (2 atoms): 52 s on one H200.", "rough r²SCAN relaxations of a search, in our DFT code (180 atoms): 9 s on one H200.", "r²SCAN relaxation and single point, in our DFT code (180 atoms): 15 s on one H200.", "single points in HSE06, DD-PBE0, HISS, with the search for lower states, in our DFT code (180 atoms): 36 s on one H200.", "HSE06 relaxation and single point, in our DFT code (180 atoms): 20 s on one H200.", "single points in r²SCAN, HSE06, DD-PBE0, HISS, with the search for lower states, in our DFT code (180 atoms): 120 s on one H200.", "single points in HSE06, with the search for lower states, in our DFT code (180 atoms): 35 s on one H200."]}